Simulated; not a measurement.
{"material": "amorphous Ta₇₀Si₃₀ oxide", "family": "amorphous high-κ oxides", "design": {"base": "Ta", "second": "Si", "second_percent": 30, "third": null, "third_percent": 0, "fourth": null, "fourth_percent": 0, "nitrogen": 0}, "nominal_atomic_percent": {"O": 70.15, "Si": 8.96, "Ta": 20.9}, "method": "One cell of this glass, which learned potentials quenched from the melt and DFT then relaxed. One cell's values scatter about the glass's. Springs kept the hot anions from pairing. So fast a quench leaves more disorder than a real glass has, and the composition may really crystallise or unmix. VASP then calculated the cells in r²SCAN+rVV10 at one k-point, without spin. A cell counts as relaxed if no force is over 0.15 eV/Å. A learned potential proposes how the ions follow a strain or a field, and directions in which it slides are pinned. That can leave one cell's modulus a fifth too high. The moduli are Voigt's averages, an upper bound. Neighbours are counted within 1.32 times the cation's usual distance to its three nearest anions, and their means are over the cations. The mean bond length averages each kind of bond's median. The formation energy is from the elements' crystals and molecules, whose runs had their own cutoff and k-meshes, with no correction. The electrons' responses are plain r²SCAN's. The spectrum is of independent electrons on a finer mesh, with the empty bands raised by HSE06's shift. Tauc's line is fitted where α is 30,000 to 200,000 per cm, and no gap is given where it ends well below the cells' lowest transitions. The index is at 633 nm, from ε∞ in a finite field, with that spectrum's dispersion.", "check_against_measurements": {"summary": "Against measurements on dense films and bulk glasses of oxides and oxynitrides, this method's mean error, and its root-mean-square error in a change, were: density 1% low and 5% (45 cases); Young's modulus 18% low and 21% (29 cases); index 1% high and 3% (34 cases); dielectric constant κ 3% low and 37% (76 cases); Tauc gap 13% low and 23% (31 cases, and 1 with no value). Over amorphous materials of all sorts, they were 1% high and 2% for 50 bond lengths, and 1% high and 13% for 53 coordination numbers. No formation energy or thermal conductivity was compared.", "properties": {"density": {"bar": "met", "least_change_taken_as_resolved": "12%"}, "Young's modulus": {"bar": "missed, with an error in a change of 21% (23% among films), against a bar of 11% and 64% for predicting no change", "least_change_taken_as_resolved": "26%"}, "refractive index": {"bar": "missed, with an error in a change of 4.1% among films, against a bar of 3.5% and 19% for predicting no change", "least_change_taken_as_resolved": "7%"}, "dielectric constant κ": {"bar": "missed, with an error in a change of 37% (45% among films), against a bar of 15% and 90% for predicting no change", "least_change_taken_as_resolved": "57%"}, "Tauc gap": {"bar": "missed, with an error in a change of 23%, against a bar of 9% and 39% for predicting no change", "least_change_taken_as_resolved": "26%"}, "mean bond length": {"bar": "missed, with an error in a change of 2.7% among films, against a bar of 2% and 22% for predicting no change", "least_change_taken_as_resolved": "4%"}, "mean coordination number": {"bar": "missed, with an error in a change of 13% (15% among films), against a bar of 10% and 69% for predicting no change", "least_change_taken_as_resolved": "17%"}}}, "atoms_in_the_cell": {"O": 68, "Si": 9, "Ta": 20}, "density_g_per_cm3": 6.2, "youngs_modulus_gpa": 76.67, "mean_coordination": 5.241, "mean_bond_length_angstrom": 1.874, "formation_energy_ev_per_atom": -2.994, "bulk_modulus_gpa": 54.8, "shear_modulus_gpa": 30.261, "failures": [], "structure_from_the_learned_potential": {"cubic_cell_side_angstrom": 11.029, "positions_angstrom": {"O": [[4.036, 9.623, 0.335], [5.181, 2.967, 10.707], [8.526, 4.233, 0.668], [5.318, 1.959, 8.244], [10.626, 3.384, 7.971], [7.07, 9.923, 0.43], [2.028, 6.262, 3.36], [8.612, 8.238, 5.153], [6.535, 10.747, 8.835], [4.854, 5.703, 4.18], [9.018, 1.357, 1.684], [3.045, 2.997, 9.239], [4.239, 8.007, 2.452], [2.739, 5.609, 5.571], [8.874, 6.055, 7.939], [6.865, 7.606, 1.807], [9.435, 7.19, 1.97], [4.362, 10.171, 6.041], [4.372, 3.379, 5.171], [6.796, 6.308, 6.333], [4.6, 3.444, 2.62], [0.54, 1.809, 9.952], [7.031, 10.271, 6.321], [4.184, 5.616, 7.427], [1.201, 1.124, 5.335], [3.077, 0.973, 7.07], [1.73, 5.289, 8.328], [5.635, 10.14, 2.821], [8.272, 1.506, 7.684], [2.087, 3.296, 4.075], [9.758, 9.162, 9.955], [10.665, 8.246, 7.504], [2.248, 3.426, 6.868], [7.581, 3.894, 7.389], [3.916, 5.503, 10.377], [5.607, 7.872, 10.481], [0.527, 8.564, 3.336], [4.072, 0.979, 4.255], [10.803, 10.695, 0.921], [6.453, 1.743, 5.545], [10.766, 0.59, 3.375], [8.492, 6.818, 10.521], [1.861, 9.593, 6.833], [2.97, 7.464, 9.256], [0.205, 6.84, 9.833], [10.953, 10.791, 8.13], [5.274, 7.898, 7.457], [1.702, 10.275, 10.19], [10.279, 6.333, 4.233], [7.962, 8.57, 8.249], [3.778, 9.973, 8.633], [9.3, 4.335, 5.501], [1.158, 4.495, 10.613], [10.135, 3.655, 3.164], [8.191, 5.101, 3.068], [5.814, 8.239, 4.956], [3.036, 4.939, 1.655], [6.177, 5.323, 1.101], [1.927, 7.482, 0.887], [9.001, 0.491, 10.022], [6.381, 5.726, 8.885], [9.723, 1.682, 5.565], [7.018, 2.577, 2.982], [9.088, 9.783, 2.78], [3.829, 0.86, 10.316], [10.593, 10.147, 5.611], [2.744, 9.834, 3.326], [3.392, 7.983, 4.901]], "Si": [[4.386, 2.14, 9.548], [9.866, 0.036, 2.163], [9.531, 4.948, 4.029], [7.371, 5.469, 7.631], [2.704, 4.995, 7.066], [10.758, 0.608, 4.96], [3.228, 10.383, 7.177], [3.318, 10.371, 10.146], [0.252, 9.658, 7.026]], "Ta": [[1.22, 3.4, 9.146], [5.436, 2.29, 4.057], [9.217, 3.017, 6.843], [6.614, 0.885, 7.296], [2.749, 2.102, 5.529], [9.781, 8.119, 3.555], [10.958, 11.02, 10.061], [4.673, 4.398, 0.793], [7.997, 6.201, 1.171], [4.37, 9.632, 4.188], [2.278, 7.96, 2.705], [4.894, 6.943, 9.087], [7.933, 10.024, 9.837], [5.584, 8.91, 1.285], [3.198, 4.731, 3.609], [4.605, 6.751, 5.697], [9.667, 7.444, 8.98], [7.211, 8.417, 6.358], [8.612, 3.139, 2.143], [1.953, 6.363, 10.371]]}}, "structure_relaxed_by_dft": {"cubic_cell_side_angstrom": 10.993, "positions_angstrom": {"O": [[4.01, 9.595, 0.367], [5.2, 2.938, 10.685], [8.527, 4.26, 0.642], [5.302, 1.933, 8.214], [10.597, 3.341, 7.915], [7.053, 9.941, 0.471], [2.003, 6.281, 3.352], [8.585, 8.153, 5.142], [6.506, 10.669, 8.799], [4.819, 5.685, 4.121], [8.971, 1.356, 1.68], [3.066, 3.029, 9.216], [4.245, 8.02, 2.494], [2.722, 5.592, 5.542], [8.834, 5.989, 7.919], [6.846, 7.597, 1.821], [9.432, 7.191, 1.94], [4.393, 10.16, 6.059], [4.36, 3.391, 5.183], [6.757, 6.243, 6.297], [4.533, 3.416, 2.6], [0.566, 1.772, 9.891], [7.048, 10.216, 6.277], [4.15, 5.616, 7.409], [1.165, 1.132, 5.37], [3.042, 0.97, 7.087], [1.694, 5.305, 8.303], [5.628, 10.165, 2.83], [8.248, 1.461, 7.673], [2.067, 3.284, 4.079], [9.743, 9.128, 9.896], [10.658, 8.175, 7.456], [2.231, 3.423, 6.871], [7.513, 3.833, 7.347], [3.922, 5.496, 10.333], [5.619, 7.894, 10.442], [0.529, 8.584, 3.302], [4.032, 1.003, 4.273], [10.752, 10.645, 0.908], [6.443, 1.721, 5.517], [10.753, 0.587, 3.347], [8.448, 6.842, 10.479], [1.875, 9.544, 6.797], [2.958, 7.454, 9.239], [0.201, 6.815, 9.839], [10.906, 10.741, 8.071], [5.278, 7.872, 7.422], [1.685, 10.195, 10.139], [10.307, 6.323, 4.206], [7.951, 8.512, 8.211], [3.783, 9.91, 8.62], [9.258, 4.33, 5.479], [1.15, 4.467, 10.577], [10.13, 3.653, 3.148], [8.197, 5.131, 3.05], [5.799, 8.196, 4.925], [3.002, 4.955, 1.622], [6.157, 5.302, 1.108], [1.947, 7.491, 0.889], [8.954, 0.478, 9.972], [6.342, 5.688, 8.862], [9.624, 1.641, 5.506], [6.999, 2.663, 2.996], [9.029, 9.766, 2.791], [3.786, 0.858, 10.275], [10.561, 10.08, 5.562], [2.744, 9.839, 3.364], [3.377, 7.973, 4.934]], "Si": [[4.38, 2.133, 9.523], [9.823, 0.038, 2.153], [9.533, 4.946, 4.017], [7.324, 5.412, 7.607], [2.667, 5.0, 7.046], [10.708, 0.595, 4.933], [3.228, 10.344, 7.173], [3.298, 10.323, 10.123], [0.262, 9.601, 6.981]], "Ta": [[1.221, 3.379, 9.093], [5.416, 2.314, 4.051], [9.169, 2.982, 6.803], [6.588, 0.85, 7.26], [2.736, 2.085, 5.523], [9.754, 8.103, 3.543], [10.918, 10.955, 10.007], [4.654, 4.37, 0.792], [7.979, 6.191, 1.169], [4.385, 9.614, 4.199], [2.274, 7.983, 2.705], [4.875, 6.936, 9.067], [7.9, 9.961, 9.819], [5.581, 8.912, 1.301], [3.154, 4.737, 3.585], [4.592, 6.709, 5.673], [9.648, 7.395, 8.933], [7.186, 8.36, 6.347], [8.602, 3.15, 2.118], [1.957, 6.329, 10.364]]}}, "run_times": ["melt and quench on the learned potential PET-MAD-S 1.6 (with VASP's single points, to correct its pressure), 6 runs (97 to 104 atoms): 3,472 to 9,896 s each on 4 vCPUs (AMD EPYC, Intel Xeon).", "r²SCAN+rVV10 relaxation in VASP, 6 runs (97 to 104 atoms): 358 to 1,567 s each on 16 vCPUs (AMD EPYC, Intel Xeon).", "r²SCAN response to a field in VASP, 4 runs (97 to 104 atoms): 1,051 to 2,190 s each on 16 vCPUs (AMD EPYC, Intel Xeon).", "r²SCAN+rVV10 force constants in VASP, 4 runs (97 to 104 atoms): 656 to 841 s each on 16 vCPUs (AMD EPYC, Intel Xeon).", "r²SCAN+rVV10 elastic constants in VASP, 6 runs (97 to 104 atoms): 760 to 1,418 s each on 16 vCPUs (AMD EPYC, Intel Xeon).", "HSE06 levels in VASP, 4 runs (97 to 104 atoms): 183 to 288 s each on 16 vCPUs (AMD EPYC, Intel Xeon).", "r²SCAN optical spectrum in VASP, 4 runs (97 to 104 atoms): 427 to 1,349 s each on 16 vCPUs (AMD EPYC, Intel Xeon)."]}